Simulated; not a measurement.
{"formula": "BaY2Te4", "space_group": "Cmcm", "property": "relaxed structure and formation energy", "method": {"name": "r²SCAN+rVV10", "program": "dft"}, "notes": ["A learned potential took the relaxation's first steps, and DFT finished it. No distortion of lower symmetry was looked for, except any that an order of spins or orbitals brings, so the crystal may be unstable against one.", "The values with spin–orbit coupling rest on a further run, with no atom moved. All the others leave it out.", "The hull is built from a list of measured and predicted phases of these elements, in the same method. Most of those were relaxed by a learned potential and then loosely by DFT, which in a few left the potential's cell as it was.", "In our tests the cohesive energies of 22 transition metals missed by 0.4 eV per atom on average, and a compound carries its elements' errors in proportion.", "A label such as Te1 counts that element's sites, in the structure's order.", "The formation energy is relative to bcc Ba, hcp Y (ferromagnetic in r²SCAN+rVV10, unlike the real metal; the moments lower that metal by about 40 meV per Y atom) and trigonal Te.", "Without spin–orbit coupling, a narrow gap in r²SCAN+rVV10 of a compound of Sb, Te, Hg or Tl can be too wide as well as too narrow.", "With spin–orbit coupling a gap in r²SCAN+rVV10 is usually too narrow, so it needn't be nearer the real one than the gap without."], "values": {"formation_energy_eV_per_atom": -1.821, "energy_above_hull_meV_per_atom": 28, "cohesive_energy_eV_per_atom": 4.81, "band_gap_eV": 0.75, "gap_is_direct": false, "least_direct_gap_eV": 1.15, "density_g_per_cm3": 5.53, "volume_Å3_per_atom": 35.38, "magnetic_order": "none", "formation_energy_with_spin_orbit_eV_per_atom": -1.813, "band_gap_with_spin_orbit_eV": 0.51, "least_direct_gap_with_spin_orbit_eV": 1.02, "dimensions_of_bonding": 3, "is_polar": false, "nearest_neighbours_Å": {"Y–Te": 2.98, "Ba–Te": 3.39}, "neighbours": {"Ba": "8 Te (2 at 3.39, 4 at 3.51 and 2 at 4.13 Å) [1 more Te at 4.72 Å]", "Y": "6 Te at 2.98 to 3.14 Å [YTe₆ octahedron, angles 86 to 95°]", "Te1": "4 Y at 3.14 Å and 2 Ba at 4.13 Å", "Te2": "2 Y at 2.98 Å (140° apart) and 2 Ba at 3.39 Å", "Te3": "3 Y (2 at 3.06 and 1 at 3.07 Å) and 2 Ba at 3.51 Å"}, "lowest_mixture_of_other_formulas": [{"formula": "Y2Te3", "space_group": "Fddd", "share_of_atoms": 0.714, "formation_energy_eV_per_atom": -1.685, "structure_is_from": "the Materials Project"}, {"formula": "BaTe", "space_group": "Fm-3m", "share_of_atoms": 0.286, "formation_energy_eV_per_atom": -2.114, "structure_is_from": "the Materials Project"}], "energy_above_that_mixture_meV_per_atom": -14}, "measured": ["Measured on BaY2Te4 (Pnma): volume 34.95 Å³/atom (diffraction)."], "structure": {"cell": {"a": 4.476, "b": 14.545, "c": 15.217}, "sites": [["Ba", "4c", 0, 0.1104, 0.25], ["Y", "8f", 0, 0.3651, 0.0657], ["Te", "4a", 0, 0, 0], ["Te", "4c", 0, 0.4349, 0.25], ["Te", "8f", 0, 0.2694, 0.6141]], "relaxed_in": "r²SCAN+rVV10", "before_relaxation": {"source": "a calculated one from the Alexandria database", "space_group": "Cmcm", "cell": {"a": 4.507, "b": 14.642, "c": 15.372}, "sites": [["Ba", "4c", 0, 0.1105, 0.25], ["Y", "8f", 0, 0.3654, 0.0658], ["Te", "4a", 0, 0, 0], ["Te", "4c", 0, 0.4344, 0.25], ["Te", "8f", 0, 0.2691, 0.6133]]}}, "notes_on_the_results": {"notes": ["Through its 8 Te, Ba shares faces with 2 Ba, edges with 10 Y, and corners with 2 Ba and 4 Y. Through its 6 Te, Y shares edges with 5 Ba and 5 Y, and corners with 2 Ba and 3 Y (Y–Te–Y 140 to 180°).", "The crystal lies 28 meV per atom above another structure of this formula, a measured one (COD 1521658) in space group Pnma. That structure has a formation energy of −1.850 eV per atom and 35.4 Å³ per atom, and is listed with 28 atoms in its primitive cell. On its own mesh of k-points, that structure's gap is 1.1 eV in r²SCAN+rVV10.", "No moments survive from a start with parallel spins.", "The band gap is indirect, from Γ to the zone-boundary point k = (0, 1, 0). The least direct gap lies at a point near k = (0, 0.83, 0.11). Here k is in the reciprocal axes of the conventional cell."], "on_the_method": {"known_error": "On compounds with a large volume per atom in our tests, it missed measured formation enthalpies by 0.06 eV per atom and volumes by 1.7% on average. Its competing phases and elements may have used any of our builds. Put on one zero, their energies agreed within 0.13 meV per atom in nine of ten, but about one magnetic run in fifty ended in another state."}}, "run_times": {"relaxation_and_ground_state": ["The learned potential PET-MAD, first guess at the structure, which DFT may not use (14 atoms): 13 s on 4 vCPUs (Intel Xeon).", "r²SCAN+rVV10 single point, 2 runs (14 atoms, 24 k-points): 17 s and 25 s (spin-polarised) on 4 vCPUs (AMD EPYC).", "r²SCAN+rVV10 single point (14 atoms, 96 k-points): 10 s on 16 vCPUs (AMD EPYC).", "r²SCAN+rVV10 relaxation, 2 runs (14 atoms): 11 s (80 k-points, 2 steps) and 15 s (48 k-points, 6 steps) on 16 vCPUs (AMD EPYC).", "r²SCAN+rVV10 single point with band energies, 3 runs (14 atoms, 48 k-points): from 9 s (bands at 16 k-points) to 17 s (bands at 70 k-points) on 16 vCPUs (AMD EPYC), summing to 37 s.", "r²SCAN+rVV10 single point with band energies (14 atoms, 48 k-points, bands at 6 k-points): 25 s on 4 vCPUs (AMD EPYC).", "r²SCAN+rVV10+SOC single point with band energies, 2 runs (14 atoms, 24 k-points): 21 s (with a search for the band edges over many further k-points) and 23 s (bands at 10 k-points) on 16 vCPUs (AMD EPYC).", "Together these used 37 vCPU-minutes."]}}